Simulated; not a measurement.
{"formula": "ZnGa2S4", "space_group": "P-42m", "property": "point defect", "of": {"defect": "Mg on Ga's site"}, "method": {"name": "r²SCAN supercell at one k-point, searched from several starting structures in PBEsol, corrected for its size, and set against HSE06's band edges", "program": "VASP 6.6.1, with our DFT code for the band edges and the permittivity, and pydefect 0.10.1 for the correction", "known_error": "Twenty-four acceptors' levels were 0.26 eV from measured ones on average, and mostly too deep, and localised holes were up to 0.8 eV too deep; formation energies were 0.5 eV off for Schottky and Frenkel pairs, nearly all in halides, and a like calculation of neutral oxygen vacancies was 0.8 eV off."}, "notes": ["Charges from +1 to −1 were calculated, in a supercell of 56 atoms whose images lie 10.8 Å apart. There, at one mean-value k-point, away from Γ, VASP relaxed nine defect structures with PBEsol, and then, with r²SCAN, the best at each charge that the defect held. A relaxation stops, often at its first step in the second functional, once it is predicted to gain under 4 meV more in the first or 8 meV in the second, and that gain is counted. One that runs out of steps may have up to 50 meV left. The size correction (after Kumagai and Oba) uses a static permittivity of 8.5 to 9.1 by axis.", "The remaining notes are on the crystal's structure and ground state.", "A real form can lie above another if it is made at high pressure or temperature. DFT can also misrank two forms, as r²SCAN puts rutile above anatase, and hcp Co above bcc.", "The gap in r²SCAN is typically 20 to 30% too narrow, by our tests."], "caution": "Some of these results are doubtful; see the notes after them.", "structure": {"cell": {"a": 5.191, "c": 5.387}, "sites": [["Zn", "1a", 0, 0, 0], ["Ga", "2f", 0.5, 0, 0.5], ["S", "4n", 0.2621, 0.2621, 0.2453]], "relaxed_in": "r²SCAN", "starting_structure": "a calculated one from the Materials Project"}, "values": {"host_band_gap_eV": 3.17, "stable_charges": [0, -1], "further_charges_may_be_stable": true, "transition_levels": [{"charges": "0/-1", "above_valence_band_eV": 0.67, "below_conduction_band_eV": 2.5, "kind": "hole localised at the defect"}], "formation_energy_with_fermi_level_at_valence_band_top_eV": {"0": 1.44, "-1": 2.12}, "formation_energy_with_fermi_level_in_mid_gap_eV": 0.53, "growth_for_these_energies": {"favours_the_defect": "most", "chemical_potentials_from_elements_at_0_K_eV": {"Mg": -3.37, "Ga": -2.11}, "in_equilibrium_with": ["elemental S", "solid ZnS from the Materials Project", "solid MgGa₂S₄ from the Materials Project"]}, "unpaired_electrons": {"0": 1, "-1": 0}, "capture_of_a_carrier": {"charge_before": 0, "captures": "electron", "zero_phonon_line_eV": 2.5, "relaxation_energy_eV": 0.53, "mean_phonon_energy_meV": 26, "huang_rhys_factor": 20.4, "classical_barrier_to_nonradiative_capture_eV": 1.83, "emission_peak_if_radiative_eV": 1.97, "emission_width_at_300_K_eV": 0.41}}, "ground_state": {"method": "r²SCAN", "program": "our DFT code", "energy_above_hull_meV_per_atom": 9, "magnetic_order": "none"}, "notes_on_the_results": {"notes": ["Aligned by the mean electrostatic potential, HSE06's valence-band top lies 0.42 eV below r²SCAN's, and its conduction-band bottom 0.21 eV above r²SCAN's, whose gap is 2.55 eV with the supercell's settings. Unless it is said below, a deep level stays put while those edges move, so its depth changes by that edge's shift.", "At the level (0/−1) the hole is localised on a pair of S that were 3.86 Å apart. Its energy is taken from the orbital that it empties, in the distorted cell with that orbital filled, since r²SCAN would spread it out, and moves with the valence-band top from r²SCAN to HSE06. It isn't known whether the defect can turn positive, since no starting structure put a second hole into the first one's distortion.", "At a charge of −1, it has 4 S at 2.41 Å, where Ga had 4 S at 2.29 Å. At a charge of 0 the defect has the localised hole. It is shared by two S, which close from 3.86 to 3.48 Å and hold 50% and 22% of its orbital.", "At a charge of 0 the defect can capture an electron from the conduction-band bottom, which frees 2.50 eV. The atoms then move, by 3.2 amu^½ Å in mass-weighted distance, and give 0.53 eV to phonons, so the emission peaks at 1.97 eV. Of that relaxation, 0.13 eV is the correction for the cell's size, mostly for the ions' polarisation beyond it. The motion and its forces are only those within the cell. By the forces that set off that motion, the phonons' mean energy is 26 meV, and so the Huang–Rhys factor is 20. That makes the band 0.28 eV wide at half its height in the cold, and 0.41 eV at 300 K. The two states' parabolas cross 1.8 eV up, which is the classical barrier to capture without light. Any error in HSE06's gap passes into these energies. Stiff modes rule the phonons' mean energy, so the Huang–Rhys factor is a lower bound. In our tests in GaN, this method's emission peaks were 0.15 to 0.9 eV too low.", "With the Fermi level at the valence-band top, the formation energy is 2.54 eV at a charge of +1. By these runs that charge is never stable, and in a larger cell the defect may not keep it.", "With the Fermi level less than 1.06 eV below the conduction-band bottom its energy is below zero, so it would form until it had pushed the Fermi level back.", "Only the nearest neighbours are listed, so longer bonds may be left out. HSE06 often makes so wide a gap too narrow, by a few tenths of an eV or, in the widest, by over 2 eV, so levels may lie further from one edge or both than is given, and one just inside the true gap may be missed. The edges' error also passes into the formation energies of charged states, and of those with a shallow or localised carrier.", "The remaining notes are on the crystal's structure and ground state.", "The crystal lies 9 meV per atom above another structure of this formula, one from the Materials Project in space group I-4."]}, "run_times": {"this_property": ["Our DFT code, r²SCAN single point (7 atoms, 54 k-points): 8 s on 4 vCPUs (Intel Xeon).", "Our DFT code, HSE06 single point with band energies, 2 runs (7 atoms, 54 k-points): 19 s (bands at 1 k-point) and 43 s (bands at 4 k-points) on 16 vCPUs (Intel Xeon).", "Our DFT code, r²SCAN single point with band energies (7 atoms, 128 k-points, bands at 4 k-points): 9 s on 4 vCPUs (Intel Xeon).", "Our DFT code, r²SCAN DFPT Γ-point phonons, permittivity and Born charges with their ground state (7 atoms, 96 k-points, further k-points of its own for the field's response): 44 s on 4 vCPUs (AMD EPYC 9R45).", "pydefect, finite-size charge corrections, 12 runs: 2 to 4 s each on 4 vCPUs, summing to 30 s.", "Its runs, timed or not, include those on the perfect crystal, and any on an element, but not those behind its hull of competing phases."]}}